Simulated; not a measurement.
{"formula": "Rb2TbYO4", "space_group": "P-3m1", "property": "point defect", "of": {"defect": "Zr on Y's site"}, "method": {"name": "HSE06 supercell at one k-point, with the atoms held where r²SCAN left them after a search in PBEsol, and corrected for its size", "program": "VASP 6.6.1, with our DFT code for the band gap and the permittivities, and pydefect 0.10.1 for the correction"}, "notes": ["Charges from +1 to −1 were calculated, in a supercell of 72 atoms whose images lie 10.5 Å apart. There, at one mean-value k-point, away from Γ, VASP relaxed nine defect structures with PBEsol, and then, with r²SCAN, the best at each charge that the defect held. A relaxation stops, often at its first step in the second functional, once it is predicted to gain under 4 meV more in the first or 8 meV in the second, and that gain is counted. One that runs out of steps may have up to 50 meV left. The size correction (after Kumagai and Oba) uses a static permittivity of 9.9 to 15.9 by axis.", "Only the nearest neighbours are listed, so longer bonds may be left out.", "The remaining notes are on the crystal's structure and ground state.", "Tb is calculated as trivalent, with its 4f electrons held in the core, so their moment and levels are left out. Its PAW file is pslibrary's, regenerated with an added f projector that was set by agreement with VASP.", "Tb's filled 4f level can really lie above the anions' bands, and narrow the gap greatly.", "The gap in r²SCAN is usually too narrow, unless a real 4f level lies inside it."], "caution": "Some of these results are doubtful; see the notes after them.", "structure": {"cell": {"a": 3.489, "c": 13.017}, "sites": [["Rb", "2d", "1/3", "2/3", 0.2505], ["Tb", "1a", 0, 0, 0], ["Y", "1b", 0, 0, 0.5], ["O", "2d", "1/3", "2/3", 0.5877], ["O", "2d", "1/3", "2/3", 0.9112]], "relaxed_in": "r²SCAN", "starting_structure": "a calculated one from the Open Quantum Materials Database"}, "values": {"host_band_gap_eV": 5.31, "stable_charges": [1, 0], "further_charges_may_be_stable": true, "transition_levels": [{"charges": "+1/0", "above_valence_band_eV": null, "below_conduction_band_eV": null}]}, "ground_state": {"method": "r²SCAN", "program": "our DFT code", "energy_above_hull_meV_per_atom": 0, "magnetic_order_without_4f_moments": "none"}, "notes_on_the_results": {"notes": ["VASP then ran HSE06 on three of the defect's structures and on the perfect cell, with the atoms held. Those are the states that were stable in r²SCAN or might become so, with any other spin that lay lowest in PBEsol but that neither of the two could hold, and the hybrid hasn't tested any other charge. The valence-band top is the perfect cell's highest level, moved by r²SCAN's step from its k-point to the true top, and the gap of 5.3 eV is HSE06's by our DFT code. The 4f electrons of Tb are held in the core, so any band edge, level or trapping that they would bring is left out.", "As the Fermi level rises through the gap, the defect's charge goes from +1 to 0. (+1/0) isn't settled: at a charge of 0, the study in r²SCAN, with self-interaction taken out, traps its electron, and the hybrid binds it less than that study does, and by under 0.6 eV if at all, on a structure from that study. It isn't known whether the defect can turn negative.", "Counting from the valence-band top, the study from r²SCAN's energies, in the same gap, has (+1/0) at 4.45 eV. That study's energy at a charge of 0 isn't plain r²SCAN's, whose self-interaction tends to spread a carrier. The trapped electron's energy is taken from its orbital, as calculated in the same structure without that carrier.", "At a charge of +1, it has 6 O at 2.16 Å, where Y had 6 O at 2.32 Å.", "With self-interaction taken out, the study in r²SCAN traps an electron 0.86 eV from the conduction-band bottom, at a charge of 0. Methods can differ by half an eV or more on such a carrier, even on one structure.", "Where Zr has a partly filled d or f shell, its levels are less sure, since its structures and spins come from semilocal functionals, and a hybrid too can misplace such a shell. At a charge of −1 the extra electrons spread widely from each of the search's usual starting structures that settled in PBEsol, whose conduction band lies too low. So three distorted starting structures were relaxed again at a k-point where that band lies 0.27 eV higher. None gave a settled structure with those electrons localised in the gap. A DX centre isn't ruled out.", "These further numbers aren't settled. A state at a charge of 0 isn't counted, since a carrier is bound less than in r²SCAN with its self-interaction taken out. If it is counted, then by HSE06's own states, at +1 and 0, (+1/0) lies 0.29 eV below the conduction-band bottom.", "No starting structure put a second electron into the first one's distortion, so a state with two may lie lower than any here, which would deepen its level or add one.", "HSE06 often makes so wide a gap too narrow, by a few tenths of an eV or, in the widest, by over 2 eV, so levels may lie further from one edge or both than is given, and one just inside the true gap may be missed."], "on_the_method": {"known_error": "Twenty donors' levels were 0.13 eV from measured ones on average, but the eight deeper than 0.1 eV were 0.3 off and the worst 1.2."}}, "run_times": {"this_property": ["Our DFT code, r²SCAN single point (8 atoms, 98 k-points): 7 s on 4 vCPUs (Intel Xeon).", "Our DFT code, HSE06 single point with band energies (8 atoms, 54 k-points, bands at 2 k-points): 17 s on 16 vCPUs (AMD EPYC).", "Our DFT code, r²SCAN single point with band energies (8 atoms, 225 k-points, bands at 4 k-points): 11 s on 4 vCPUs (Intel Xeon).", "Our DFT code, r²SCAN DFPT Γ-point phonons, permittivity and Born charges with their ground state (8 atoms, 98 k-points, 128-point k-mesh for the field's response in a reduced basis, 576-point k-mesh for the sum of the electric susceptibility): 57 s on 16 vCPUs (AMD EPYC).", "pydefect, finite-size charge corrections, 14 runs: 2 to 4 s each on 4 vCPUs (AMD EPYC), summing to 36 s.", "Its runs, timed or not, include those on the perfect crystal, and the semilocal search for the defect's structures."]}}